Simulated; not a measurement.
{"formula": "Sc3AlO6", "space_group": "Cmc2_1", "property": "refractive index and optical absorption", "method": {"name": "r²SCAN by independent particles, moved to HSE06's gap, without excitons, local fields, phonons or spin–orbit coupling", "program": "dft", "known_error": "In our tests on 54 crystals with direct gaps over 1.2 eV, it missed the refractive index measured below the gap by 3% on average, while Abbe numbers were about a quarter too high, and absorption near the edge was often only half the measured."}, "notes": ["Coordinates of k are in the reciprocal axes of the conventional cell.", "The remaining notes are on the crystal's structure and ground state.", "The gap in r²SCAN is typically 20 to 30% too narrow, by our tests."], "caution": "The crystal's structure or ground state is in some doubt; see the notes after the results.", "values": {"refractive_index_at_long_wavelengths": 1.96, "electronic_permittivity": 3.82, "refractive_index_at_589_nm": 1.99, "refractive_index_at_589_nm_by_polarisation": {"along a": 2.0, "along b": 1.97, "along c": 2.0}, "birefringence_at_long_wavelengths": 0.026, "birefringence_at_589_nm": 0.027, "abbe_number": 43, "onset_of_direct_absorption_at_1_per_μm_eV": 6.14, "onset_above_band_gap_eV": 0.15, "onset_of_direct_absorption_at_10_per_μm_eV": 6.34, "direct_absorption_at_589_nm_per_μm": 0, "efficiency_of_an_ideal_solar_cell_0.5_μm_thick_by_direct_absorption_percent": 0.0}, "structure": {"cell": {"a": 8.264, "b": 10.385, "c": 5.065}, "sites": [["Sc", "4a", 0, 0.1003, 0], ["Sc", "8b", 0.192, 0.3962, 0.0557], ["Al", "4a", 0, 0.3023, 0.585], ["O", "4a", 0, 0.2861, 0.2408], ["O", "4a", 0, 0.4574, 0.7288], ["O", "8b", 0.1595, 0.2305, 0.7631], ["O", "8b", 0.1618, 0.0227, 0.2779]], "relaxed_in": "r²SCAN", "starting_structure": "a calculated one from the Alexandria database"}, "ground_state": {"method": "r²SCAN", "program": "dft", "energy_above_hull_meV_per_atom": 73, "magnetic_order": "none"}, "notes_on_the_results": {"notes": ["Every transition is moved up by 1.29 eV, which makes the least direct gap 6.00 eV, as in HSE06. That is also its band gap, to within 0.02 eV.", "The transition across r²SCAN's least direct gap, at the zone-boundary point k = (0, 1, 0), is weak: its Kane energy 2|p|²/m is 0.08 eV, as a mean over polarisations (0.00 along a, 0.00 along b and 0.23 along c). That is summed over the 2 transitions within about 0.03 eV of the lowest. The first transition at that point whose mean Kane energy is 1 eV or more lies 0.35 eV higher.", "Some polarisation reaches 1 per μm at 6.12 eV, and at 6.26 eV all of them do, a spread of 0.15 eV. By axis, it is first reached at 6.12 eV along a, 6.26 eV along b and 6.12 eV along c.", "Up to 13 eV, the mean ε₂, smoothed, has a peak of 8.5 at 9.4 eV.", "The onsets share the error of HSE06's gap. In our tests on crystals other than halides to which it gave 4 to 6 eV, HSE06 missed 14 measured band gaps by 0.4 eV on average, nearly always too narrow, and 28 edges of absorption by as much, either way.", "The remaining notes are on the crystal's structure and ground state.", "The crystal lies 73 meV per atom above another structure of this formula, one from Alexandria in space group R-3."]}, "run_times": {"this_property": ["HSE06 single point with band energies (20 atoms, 36 k-points, bands at 6 k-points): 40 s on 16 vCPUs (AMD EPYC).", "r²SCAN single point with independent-particle optics, 2 runs (20 atoms, 90 k-points): 27 s (1 k-point for the optics, 65 empty bands) and 7.0 min (82 empty bands) on 4 vCPUs (AMD EPYC).", "Together these used 41 vCPU-minutes."]}}